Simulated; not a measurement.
{"formula": "BaCaCo2Fe2O7", "space_group": "P1", "property": "electric field gradients and quadrupole couplings", "method": {"name": "r²SCAN+U (U = 2.3 eV on Co and 2.5 eV on Fe)", "program": "dft", "known_error": "In our tests on 74 crystals, none a known magnet or with a U, 83 quadrupole couplings lay typically 10% from the measured ones, but small ones can be far off, and in four salts with nearly degenerate d orbitals Fe's Mössbauer splittings were mostly 1.6 to 3 times too large."}, "notes": ["The gradients are for atoms at rest. Vzz is the tensor's principal value of largest size. A coupling is the size of eQVzz/h, for the isotope's tabulated quadrupole moment Q (Stone, IAEA, INDC(NDS)-0833, 2021). A site's number counts its element's sites in the structure's order.", "The gradients are those of the magnetic state, whose order, uneven filling of the orbitals or slight distortion can give a site a gradient or an asymmetry that the structure's symmetry forbids. Where it makes a site's atoms differ, the largest is given. An NQR line leaves out the hyperfine field of that order, which would split it.", "The remaining notes are on the crystal's structure and ground state.", "In our tests on oxides, the gap in r²SCAN with a U missed measured ones by 0.5 eV on average, and was about as often too wide as too narrow.", "r²SCAN+U can choose the wrong magnetic order, or give one to a crystal that really has none."], "caution": "Some of these results are doubtful; see the notes after them.", "values": {"sites": {"Ba1": {"Vzz_1e21_V_per_m2": 6.32, "asymmetry": 0.31, "isotope": "137Ba", "quadrupole_coupling_size_MHz": 36.0, "highest_NQR_line_MHz": 18.3}, "Ba2": {"Vzz_1e21_V_per_m2": 3.39, "asymmetry": 0.69, "isotope": "137Ba", "quadrupole_coupling_size_MHz": 19.3, "highest_NQR_line_MHz": 10.4}, "Ca1": {"Vzz_1e21_V_per_m2": 1.17, "asymmetry": 0.82, "isotope": "43Ca", "quadrupole_coupling_size_MHz": 1.15, "highest_NQR_line_MHz": 0.229}, "Ca2": {"Vzz_1e21_V_per_m2": 1.3, "asymmetry": 0.3, "isotope": "43Ca", "quadrupole_coupling_size_MHz": 1.28, "highest_NQR_line_MHz": 0.272}, "Co1": {"Vzz_1e21_V_per_m2": 2.91, "asymmetry": 0.87, "Vzz_axis": "at 63° to its shortest bond (to O)", "isotope": "59Co", "quadrupole_coupling_size_MHz": 29.6, "highest_NQR_line_MHz": 5.82}, "Co2": {"Vzz_1e21_V_per_m2": 4.35, "asymmetry": 0.54, "Vzz_axis": "at 45° to its shortest bond (to O)", "isotope": "59Co", "quadrupole_coupling_size_MHz": 44.2, "highest_NQR_line_MHz": 9.18}, "Co3": {"Vzz_1e21_V_per_m2": 3.49, "asymmetry": 0.9, "Vzz_axis": "at 65° to its shortest bond (to O)", "isotope": "59Co", "quadrupole_coupling_size_MHz": 35.4, "highest_NQR_line_MHz": 6.93}, "Co4": {"Vzz_1e21_V_per_m2": 3.75, "asymmetry": 0.5, "Vzz_axis": "at 48° to its shortest bond (to O)", "isotope": "59Co", "quadrupole_coupling_size_MHz": 38.1, "highest_NQR_line_MHz": 7.96}, "Fe1": {"Vzz_1e21_V_per_m2": 3.49, "asymmetry": 0.75}, "Fe2": {"Vzz_1e21_V_per_m2": 7.2, "asymmetry": 0.06}, "Fe3": {"Vzz_1e21_V_per_m2": 6.57, "asymmetry": 0.78}, "Fe4": {"Vzz_1e21_V_per_m2": 6.71, "asymmetry": 0.34}, "O1": {"Vzz_1e21_V_per_m2": 2.84, "asymmetry": 0.72, "isotope": "17O", "quadrupole_coupling_size_MHz": 1.76, "highest_NQR_line_MHz": 0.487}, "O2": {"Vzz_1e21_V_per_m2": 2.78, "asymmetry": 0.31, "isotope": "17O", "quadrupole_coupling_size_MHz": 1.72, "highest_NQR_line_MHz": 0.507}, "O3": {"Vzz_1e21_V_per_m2": 2.64, "asymmetry": 0.52, "isotope": "17O", "quadrupole_coupling_size_MHz": 1.63, "highest_NQR_line_MHz": 0.467}, "O4": {"Vzz_1e21_V_per_m2": 2.6, "asymmetry": 0.32, "isotope": "17O", "quadrupole_coupling_size_MHz": 1.61, "highest_NQR_line_MHz": 0.473}, "O5": {"Vzz_1e21_V_per_m2": 3.15, "asymmetry": 0.53, "isotope": "17O", "quadrupole_coupling_size_MHz": 1.95, "highest_NQR_line_MHz": 0.558}, "O6": {"Vzz_1e21_V_per_m2": 2.71, "asymmetry": 0.86, "isotope": "17O", "quadrupole_coupling_size_MHz": 1.68, "highest_NQR_line_MHz": 0.454}, "O7": {"Vzz_1e21_V_per_m2": 2.88, "asymmetry": 0.85, "isotope": "17O", "quadrupole_coupling_size_MHz": 1.79, "highest_NQR_line_MHz": 0.484}, "O8": {"Vzz_1e21_V_per_m2": 2.72, "asymmetry": 0.43, "isotope": "17O", "quadrupole_coupling_size_MHz": 1.68, "highest_NQR_line_MHz": 0.488}, "O9": {"Vzz_1e21_V_per_m2": 0.71, "asymmetry": 0.3, "isotope": "17O", "quadrupole_coupling_size_MHz": 0.44, "highest_NQR_line_MHz": 0.13}, "O10": {"Vzz_1e21_V_per_m2": -0.98, "asymmetry": 0.46, "isotope": "17O", "quadrupole_coupling_size_MHz": 0.607, "highest_NQR_line_MHz": 0.175}, "O11": {"Vzz_1e21_V_per_m2": 2.99, "asymmetry": 0.83, "isotope": "17O", "quadrupole_coupling_size_MHz": 1.85, "highest_NQR_line_MHz": 0.503}, "O12": {"Vzz_1e21_V_per_m2": 3.46, "asymmetry": 0.42, "isotope": "17O", "quadrupole_coupling_size_MHz": 2.14, "highest_NQR_line_MHz": 0.622}, "O13": {"Vzz_1e21_V_per_m2": 3.62, "asymmetry": 0.35, "isotope": "17O", "quadrupole_coupling_size_MHz": 2.24, "highest_NQR_line_MHz": 0.656}, "O14": {"Vzz_1e21_V_per_m2": 2.67, "asymmetry": 0.88, "isotope": "17O", "quadrupole_coupling_size_MHz": 1.65, "highest_NQR_line_MHz": 0.445}}}, "structure": {"cell": {"a": 6.369, "b": 6.377, "c": 10.261, "alpha": 89.72, "beta": 89.83, "gamma": 60.15}, "sites": [["Ba", "1a", 0, 0, 0], ["Ba", "1a", 0.3296, 0.3375, 0.5581], ["Ca", "1a", 0.0006, 0.0026, 0.6562], ["Ca", "1a", 0.3322, 0.3367, 0.1551], ["Co", "1a", 0.0068, 0.5152, 0.8474], ["Co", "1a", 0.324, 0.8702, 0.3483], ["Co", "1a", 0.4734, 0.0132, 0.8468], ["Co", "1a", 0.5143, 0.4771, 0.8452], ["Fe", "1a", 0.6624, 0.6763, 0.5975], ["Fe", "1a", 0.6642, 0.6687, 0.0872], ["Fe", "1a", 0.8165, 0.333, 0.3453], ["Fe", "1a", 0.8656, 0.813, 0.3415], ["O", "1a", 0.1365, 0.2058, 0.3016], ["O", "1a", 0.143, 0.1899, 0.7861], ["O", "1a", 0.185, 0.6762, 0.2886], ["O", "1a", 0.1877, 0.6623, 0.7793], ["O", "1a", 0.3571, 0.8932, 0.5332], ["O", "1a", 0.437, 0.9815, 0.0361], ["O", "1a", 0.5835, 0.4389, 0.0338], ["O", "1a", 0.6579, 0.1523, 0.7786], ["O", "1a", 0.665, 0.6717, 0.7791], ["O", "1a", 0.6741, 0.6663, 0.2781], ["O", "1a", 0.6892, 0.1384, 0.292], ["O", "1a", 0.7602, 0.3676, 0.5253], ["O", "1a", 0.8763, 0.7704, 0.5225], ["O", "1a", 0.9769, 0.5854, 0.0351]], "relaxed_in": "r²SCAN+U (U = 2.3 eV on Co and 2.5 eV on Fe)", "starting_structure": "a calculated one from the Materials Project"}, "ground_state": {"method": "r²SCAN+U", "program": "dft", "energy_above_hull_meV_per_atom": 15, "magnetic_order": "antiferromagnetic"}, "notes_on_the_results": {"notes": ["By Löwdin's projections, Co2's d orbitals hold 7.26 electrons, and dxy + dx²−y² − (dxz + dyz)/2 − dz² is +0.10, with z along the axis of Vzz; Co3's d orbitals hold 7.28 electrons, and dxy + dx²−y² − (dxz + dyz)/2 − dz² is +0.04, with z along the axis of Vzz; Co4's d orbitals hold 7.28 electrons, and dxy + dx²−y² − (dxz + dyz)/2 − dz² is +0.05, with z along the axis of Vzz. These counts move charge from anions to cations, so they compare only between sites with like neighbours, and to about 0.03 electron. A positive imbalance makes Vzz more positive, but uneven p orbitals, which aren't counted, often outweigh it.", "Where the asymmetry is near 1, Vzz's sign and axis say little.", "The remaining notes are on the crystal's structure and ground state.", "The crystal's relaxation began in space group Cm with 26 atoms in the primitive cell, and didn't keep that symmetry.", "The electrons with a U may settle in several states, and this is the lowest that a search found in this cell."]}, "run_times": {"this_property": ["r²SCAN+U single point with electric field gradients (52 atoms, 54 k-points, spin-polarised): 9.2 min on 16 vCPUs (Intel Xeon).", "r²SCAN+U single point (52 atoms, 54 k-points, spin-polarised): 11 min on 16 vCPUs (Intel Xeon).", "Together these used 5.5 vCPU-hours."]}}